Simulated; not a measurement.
{"formula": "GdCd4O(BO3)3", "space_group": "Cm", "property": "relaxed structure and ground state", "method": {"name": "revPBE", "program": "dft", "in_general": "The crystal is relaxed with density functional theory in a plane-wave PAW code, using revPBE, a GGA functional, with spin. DFT starts from a learned potential's guess (PET-MAD or PET-OMat) where that lies near the starting structure, and from the starting structure too where the guess goes far. A few collinear magnetic orders are tried wherever a moment survives, and the relaxation keeps the starting symmetry unless such an order lowers it. All this is at 0 K, for perfectly ordered crystals, without zero-point energy, spin–orbit coupling, a Hubbard U or long-range dispersion forces."}, "values": {"volume_Å3_per_atom": 12.82, "density_g_per_cm3": 5.75, "formation_energy_eV_per_atom": -1.879, "band_gap_eV": 1.95, "least_direct_gap_eV": 2.07, "magnetic_order": "antiferromagnetic", "net_spin_moment_μB_per_formula_unit": 0.0, "largest_atomic_spin_moment_μB": 6.79}, "structure": {"cell": {"a": 8.114, "b": 16.136, "c": 3.587, "beta": 100.74}, "sites": [["Gd", "2a", 0.0064, 0, 0.0066], ["Cd", "4b", 0.1481, 0.3876, 0.329], ["Cd", "4b", 0.2725, 0.1823, 0.6525], ["B", "2a", 0.3776, 0, 0.706], ["B", "4b", 0.4564, 0.3024, 0.0873], ["O", "2a", 0.2037, 0, 0.6062], ["O", "2a", 0.8294, 0, 0.4271], ["O", "4b", 0.0934, 0.144, 0.0951], ["O", "4b", 0.2987, 0.3249, 0.8871], ["O", "4b", 0.4637, 0.0751, 0.7559], ["O", "4b", 0.474, 0.2282, 0.2847]], "relaxed_in": "revPBE", "starting_structure": "a measured one from the Crystallography Open Database", "before_relaxation": {"space_group": "Cm", "cell": {"a": 7.992, "b": 15.777, "c": 3.494, "beta": 100.22}, "sites": [["Gd", "2a", 0, 0, 0], ["Cd", "4b", 0.1487, 0.3878, 0.3389], ["Cd", "4b", 0.2664, 0.1782, 0.6449], ["B", "2a", 0.3818, 0, 0.7086], ["B", "4b", 0.4558, 0.3014, 0.0906], ["O", "2a", 0.2108, 0, 0.5966], ["O", "2a", 0.8248, 0, 0.4146], ["O", "4b", 0.094, 0.1472, 0.0786], ["O", "4b", 0.2939, 0.3209, 0.8846], ["O", "4b", 0.4627, 0.0771, 0.7616], ["O", "4b", 0.4752, 0.2303, 0.2996]]}}, "measured": ["Measured at an unlisted temperature: a = 7.992 Å, b = 15.777 Å, c = 3.494 Å and β = 100.22° (Zou et al., Journal of Materials Chemistry, 2012; COD 7208618). The relaxed volume is 6.4% larger. In the measured cell, the relaxed fractional coordinates put every atom within 0.08 Å of its measured place."], "notes_on_the_results": {"notes": ["Relaxed GdCd₄O(BO₃)₃: space group Cm, 18 atoms in the primitive cell, 12.82 Å³ per atom, 5.75 g/cm³", "Neighbours: Gd has 6 O at 2.27 to 2.43 Å [GdO₆ octahedron, angles 76 to 104°; 2 more O at 3.28 Å]. Cd1 has 6 O at 2.32 to 2.41 Å [CdO₆ octahedron, angles 79 to 102°]. Cd2 has 8 O at 2.31 to 2.99 Å. B1 and B2 have 3 O at 1.38 to 1.41 Å. O1 has 1 B at 1.39 Å and 2 Gd at 2.34 and 2.43 Å. O2 has 2 Gd at 2.27 and 2.30 Å and 2 Cd at 2.32 Å. O3 has 1 B at 1.41 Å, 2 Cd at 2.33 and 2.42 Å and 1 Gd at 2.43 Å. O4 and O5 have 1 B at 1.39 Å and 3 Cd at 2.31 to 2.45 Å. O6 has 1 B at 1.38 Å and 4 Cd at 2.33 to 2.92 Å. The shortest Cd–B distance is 2.75 Å, Gd–Gd 3.59 Å, Cd–Cd 3.59 Å and Gd–Cd 3.79 Å.", "Formation energy: −1.879 eV per atom, from ferromagnetic hcp Gd (space group P6_3/mmc), hcp Cd (space group P6_3/mmc), α-rhombohedral B (space group R-3m) and O₂ molecules.", "Magnetism: antiferromagnetic, with no net moment. Spins are opposed in all of the Gd–Gd pairs at 3.59 Å. The spins form alternating (1 1 −1) layers, 3.4 Å apart. The moments within atomic spheres, whose radii are about 0.4 of each atom's shortest bond and so grow with it, are Gd ±6.79 μB.", "This is the lowest state found from seven collinear starts. On the structure relaxed from parallel spins, rougher runs with fewer k-points give the states these energies in meV per Gd, by the share of Gd–Gd pairs that are opposed: this order (all at 3.59 Å, all at 8.11 Å and half at 9.03 Å), −3.3; all at 3.59 Å, none at 8.11 Å and all at 9.03 Å, −3.3; all at 3.59 Å, none at 8.11 Å and none at 9.03 Å, −3.3; half at 3.59 Å, all at 8.11 Å and half at 9.03 Å, −1.6; parallel, 0. With the full k-points, and relaxed only where that promised a gain, this state lies 3.3 meV per Gd below parallel spins. This order promised next to none, so its structure is the one to which the parallel start relaxed. The list leaves out further states, from 0.0 up.", "Band gap (revPBE): 1.95 eV, indirect. The least direct gap is 2.07 eV. That is in the zone of the magnetic cell, which is twice as large as the crystal's primitive cell and folds its bands."]}, "run_times": {"this_calculation": ["revPBE single point, 7 runs (spin-polarised): from 10 s (18 atoms, 32 k-points, light settings) to 29 s (36 atoms, 16 k-points, light settings) on 4 vCPUs (AMD EPYC), summing to 2.1 min.", "revPBE single point, 6 runs (spin-polarised): from 10 s (36 atoms, 18 k-points, light settings) to 65 s (36 atoms, 96 k-points) on 16 vCPUs, summing to 2.3 min.", "revPBE relaxation (18 atoms, 48 k-points, spin-polarised, 9 steps): 35 s on 16 vCPUs (Intel Xeon).", "revPBE single point with band energies, 2 runs (36 atoms, 96 k-points, spin-polarised): 69 s (bands at 29 k-points) and 3.6 min (bands at 106 k-points) on 16 vCPUs.", "Together these used 2.2 vCPU-hours."]}}